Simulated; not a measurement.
{"material": "amorphous Si₄₁C₂₅B₂₃H₁₁ at 2.275 g/cm³", "nominal_atomic_percent": {"B": 23.0, "C": 25.0, "H": 11.0, "Si": 41.0}, "how_its_cells_were_made": "Learned potentials (NEPs) cooled 6 melts of about 108 atoms (starting temperature 2900 to 3400 K) at 6.2 to 30 K/ps, at the stated density. Of several coolings of each, the amorphous one of lowest energy was annealed by the learned potential PET-MAD. The amorphous ones were 2 from NEP89 and 4 from the NEP fitted to PBEsol. VASP, in r²SCAN+rVV10 without spin, then relaxed each glass's atoms at 0 K. Springs hindered gas molecules from forming while it was hot. The density is an input. So fast a quench leaves far more dangling bonds than a real film has, and the composition may really crystallise or unmix.", "cell": "Number 2 of 6. One cell's values scatter about the glass's.", "atoms_in_the_cell": {"B": 26, "C": 27, "H": 12, "Si": 45}, "structure": {"method": "A learned potential's quench, last relaxed in r²SCAN+rVV10 by our DFT code.", "cubic_cell_side_angstrom": 11.115, "positions_angstrom": {"B": [[10.35, 4.63, 7.32], [4.05, 1.51, 9.88], [6.07, 3.61, 8.57], [4.66, 2.87, 8.96], [2.56, 1.51, 7.34], [4.12, 1.45, 8.12], [8.86, 1.84, 5.41], [0.19, 5.06, 10.63], [1.55, 2.82, 6.96], [0.25, 1.6, 0.39], [8.84, 6.8, 6.99], [5.58, 2.12, 1.0], [7.85, 7.67, 5.68], [7.02, 0.08, 4.64], [2.69, 0.79, 9.03], [9.86, 1.76, 6.76], [5.29, 9.59, 3.54], [0.6, 3.98, 6.21], [7.72, 4.51, 7.61], [7.98, 8.86, 3.62], [9.02, 10.25, 5.61], [10.62, 1.45, 8.16], [1.13, 1.94, 8.43], [7.54, 6.37, 3.21], [9.86, 4.36, 10.09], [11.03, 2.93, 7.3]], "C": [[8.93, 5.18, 6.88], [8.84, 8.86, 4.92], [3.52, 9.23, 11.03], [8.36, 4.44, 10.74], [8.41, 0.44, 5.08], [4.83, 5.45, 3.39], [7.44, 4.89, 2.45], [7.02, 3.12, 7.37], [7.25, 6.47, 4.73], [4.92, 1.02, 11.1], [5.24, 7.79, 8.88], [8.16, 3.14, 4.72], [6.69, 5.14, 8.65], [4.63, 8.46, 4.45], [4.67, 5.94, 6.24], [6.81, 9.96, 3.64], [5.84, 1.07, 5.16], [5.97, 6.7, 0.44], [7.36, 7.55, 7.15], [6.38, 1.72, 2.32], [4.35, 10.6, 2.73], [6.62, 10.09, 0.69], [9.91, 5.96, 4.17], [1.08, 5.62, 0.65], [5.39, 3.64, 0.6], [8.06, 7.71, 2.46], [8.14, 7.71, 10.18]], "H": [[0.89, 1.55, 3.98], [8.73, 0.2, 2.11], [1.91, 4.06, 6.67], [10.9, 10.46, 4.17], [10.33, 2.24, 3.12], [3.81, 2.13, 3.41], [0.93, 5.34, 9.54], [10.12, 10.08, 1.07], [7.68, 2.26, 7.57], [3.39, 3.71, 5.07], [9.63, 7.39, 7.7], [2.58, 5.5, 8.01]], "Si": [[3.0, 6.51, 6.98], [7.39, 3.16, 3.08], [6.46, 2.82, 5.62], [2.84, 7.98, 3.82], [3.85, 3.75, 10.62], [10.06, 7.8, 10.03], [6.7, 0.5, 10.49], [2.54, 9.89, 9.37], [6.92, 3.15, 10.48], [9.03, 4.62, 1.36], [0.08, 10.73, 0.24], [4.2, 9.54, 6.01], [5.77, 5.2, 1.67], [2.54, 10.08, 2.9], [1.06, 0.1, 4.23], [0.0, 9.76, 9.2], [0.29, 7.37, 0.9], [2.37, 11.02, 6.13], [4.93, 1.15, 3.49], [5.38, 0.31, 6.88], [10.58, 2.46, 9.88], [10.78, 2.88, 1.85], [1.35, 7.14, 5.45], [8.5, 5.02, 5.08], [9.71, 6.68, 2.4], [7.27, 11.07, 2.18], [3.76, 8.46, 7.97], [4.71, 4.4, 5.05], [1.82, 9.26, 0.87], [10.02, 7.46, 5.35], [7.07, 8.5, 8.72], [2.95, 5.83, 0.23], [7.26, 8.17, 0.75], [1.28, 4.58, 2.31], [3.23, 5.9, 2.6], [7.26, 10.8, 8.33], [4.47, 7.5, 10.59], [10.68, 5.88, 8.8], [5.89, 6.45, 7.63], [5.41, 6.77, 4.71], [7.3, 5.98, 10.23], [0.47, 5.17, 4.52], [1.9, 2.19, 10.46], [4.73, 10.45, 0.81], [9.6, 10.79, 7.55]]}}, "density": {"method": "It's an input.", "g_per_cm3": 2.28}, "pressure": {"method": "The static pressure at that density, in r²SCAN+rVV10 by our DFT code.", "known_error": "It was within 1.5 GPa of VASP's in 19 films. It depends on the quench, and isn't a prediction of a deposited film's stress.", "gpa": -4.3}, "thermal_conductivity": {"method": "Calculated by the harmonic theory of Allen and Feldman, in r²SCAN+rVV10 without spin, by our plane-wave PAW DFT code. That relaxed the cell's atoms again at its volume, to 0.003 eV/Å, and found its force constants by perturbation theory, at 500 eV and the k-point (¼, ¼, ¼). They were interpolated to 4×4×4 wavevectors, with the long-ranged forces of the Born charges. A mode's diffusivity sums its couplings to the others by the heat flux, and we gave that sum's delta function a Gaussian's standard deviation of 1.5 meV, which is four spacings of the lower half of the modes. The modes have Bose–Einstein statistics, and the structure is frozen at every temperature. Anharmonicity, the long free paths of sound waves, any electrons' heat and a film's interfaces are left out.", "known_error": "It failed its check, and can read far too low. For 17 films of silicon nitride, silicon and carbon at room temperature, it gave a median 0.7 of the measured value, and 0.4 to 1.0 for eight in ten. It told them apart no better than one constant does. Hydrogenated silicon came out at a third of the measured value, and a bulk diamond-like carbon at under a tenth. Three carbon films read 0.8 to 1.5 at room temperature, and 0.4 to 0.9 at 100 K.", "cautions": ["Some of these results are doubtful; see the notes after them."], "at_300_k_w_per_m_k": 0.856, "along_x_y_and_z_at_300_k_w_per_m_k": [0.748, 0.902, 0.918], "by_temperature_w_per_m_k": {"100 K": 0.394, "150 K": 0.581, "200 K": 0.709, "250 K": 0.796, "300 K": 0.856, "400 K": 0.93, "500 K": 0.971, "600 K": 0.995}, "notes_on_the_results": {"cautions": ["In this cell, halving or doubling the Gaussian changes the value at 100 K by 19%."]}}, "dielectric_response": {"method": "Perturbation theory in r²SCAN+rVV10 by our DFT code, on a shifted 2×2×2 mesh, with the ions' part from the harmonic modes at Γ. One soft mode can dominate that part in a cell.", "known_error": "These weren't checked against measurements, and defect levels in a quenched cell's gap can inflate them. In 16 cells the electronic constant was a median 7% above that of a method in VASP, and the static one 11%. In this cell, the program warned that the k-points may be too few for this response.", "electronic_dielectric_constant": 13.7, "static_dielectric_constant": 18.5, "mean_born_charges_e": {"B": 0.55, "C": -2.72, "H": -0.45, "Si": 1.43}}, "run_times": ["r²SCAN+rVV10 relaxation, perturbation theory with a field and Allen–Feldman sums in our DFT code (110 atoms): 870 s on 16 vCPUs (AMD EPYC)."]}